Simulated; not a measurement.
{"material": "amorphous SiO₂/largely crystalline HfO₂ with an oxide layer of 50% La and 50% Pa", "family": "dipole layers between amorphous silica and largely crystalline hafnia", "design": {"dopant": "La", "codopant": "Pa", "share": 50}, "added_cations_1e14_per_cm2": {"La": 3.63, "Pa": 3.63}, "method": "Learned potentials made this structure. NEP89 quenched the two films, and PET-MAD relaxed them, and then, with every mass set to 25 u, melted the middle of the stack at 5000 K, held it at 3200 K for 4.5 ps, cooled it to 1400 K in 9 ps and then to 100 K, and relaxed it. r²SCAN at 500 eV (PAW, Γ point, dipole correction) then relaxed it for up to 12 steps, towards 0.12 eV/Å. Atoms tagged 0 stayed where the potentials put them, and those tagged 2 moved as one body. The undoped stacks' and crystalline oxides' values were calculated beforehand in the DFT code, with the same PAW files. A threshold shift is the vacuum step of a blank, which is the same stack with a layer of HfO₂, less this stack's.", "check_against_measurements": "This method missed its check: for six elements, differences between mean shifts were 0.32 V off, where 0.25 was allowed and predicting no change gives 0.44. That supports a large change's direction, and not its size. The other quantities are unchecked. No measured shift was compared for Pa.", "limits": "There is no silicon channel, gate metal or fixed charge, and the layer was put at the interface by hand. The potentials have no explicit long-range electrostatics. PET-MAD's energies favour large dipoles more than r²SCAN's do, so it probably exaggerates differences between layers. The slab's free faces can set its gap. The melt's height is fixed by an assumed volume for each oxide, which the added thickness mostly repeats.", "note": "This is one small glass. Its step scatters from glass to glass by 0.6 to 1.2 V, depending on the layer, so only the mean of many is a prediction. A state's shares are as the DFT code divides it among the atoms, and another division would give other shares.", "zero_of_the_shifts": "The blank only adds HfO₂ to HfO₂, which should shift nothing, yet its vacuum step lies 0.26 ± 0.05 V from that of the stack with no layer, for an unknown cause. So the zero of these shifts is unsure by about that much, and those from the blank were mostly more negative than the measured ones.", "threshold_shift_of_all_cells_V": {"mean": -0.387, "standard_error": 0.07, "cells": 128, "mean_from_the_stack_with_no_layer": -0.122}, "r2SCAN": {"vacuum_step_hafnia_less_silica_eV": 0.259, "slab_gap_eV": 2.653, "highest_filled_state_shares": {"O": 0.94, "Si": 0.0, "Hf": 0.05, "La": 0.01, "Pa": 0.0}, "lowest_empty_state_shares": {"O": 0.12, "Si": 0.0, "Hf": 0.0, "La": 0.0, "Pa": 0.87}, "threshold_shift_V": -0.713, "largest_force_left_eV_per_angstrom": 0.103, "dopants": {"La": {"effective_coordination_number": 5.4, "oxygen_bond_angstrom": 2.444, "share_of_its_oxygens_on_Si": 0.35, "share_of_its_oxygens_on_Hf": 0.5}, "Pa": {"effective_coordination_number": 5.13, "oxygen_bond_angstrom": 2.158, "share_of_its_oxygens_on_Si": 0.35, "share_of_its_oxygens_on_Hf": 0.5}}, "Si_O_Si_bridges": 41, "oxygens_on_one_Si": 14, "O_O_bonds": 0}, "structure_from_the_learned_potentials": {"cell_angstrom": [10.5, 10.5, 30.0], "elements": "O O Si Si Si O O O Si O O Si O O Si O Si O Si Si O O O O O Si O Si O O O O Si O Si Si O O Si O O O O Si O O O O O O Si O O Si O O O O O O Si O Si O Si Si O O O Si Si O O O O O O O Hf O O Hf O Hf O Hf Hf O Hf O Hf Hf O O Hf O O O Hf O O O O O O Hf O O Hf O O Hf O O Hf O Hf O Hf O Hf Hf Hf O Hf O Hf O O O Hf O O O O O O O O O Hf O O Hf La O O O O Pa Pa O O Pa O O O La La O O Pa O O O O O La", "tags": "111000111001100110111010000111100000001000100111101011110011111010111000221111211121221112211211222122211221112111112111122122111212121122111112111111111111111111111111", "positions_angstrom": [[7.35, 6.989, 11.798], [10.379, 1.354, 9.377], [0.845, 6.9, 10.899], [5.177, 0.056, 6.96], [10.236, 8.836, 7.345], [8.065, 0.122, 8.659], [3.482, 2.668, 12.481], [1.451, 0.098, 10.762], [6.668, 2.6, 13.99], [1.141, 4.42, 7.739], [4.697, 5.555, 5.779], [3.986, 2.339, 10.979], [5.953, 3.928, 16.775], [2.021, 5.082, 5.374], [1.091, 3.98, 6.173], [1.877, 7.984, 11.408], [5.815, 7.416, 11.413], [6.965, 6.523, 6.922], [9.399, 0.03, 9.596], [4.828, 4.888, 9.581], [1.052, 6.415, 9.379], [5.476, 10.496, 8.522], [8.058, 6.772, 9.32], [4.266, 1.364, 6.56], [8.49, 2.088, 6.93], [3.159, 6.142, 5.905], [2.283, 10.496, 5.589], [5.02, 10.067, 10.016], [1.068, 5.603, 11.858], [0.419, 3.131, 11.938], [5.308, 6.225, 10.356], [9.384, 10.019, 6.55], [2.674, 8.983, 6.103], [4.204, 9.258, 6.68], [2.622, 1.268, 6.573], [8.585, 3.684, 6.586], [8.774, 4.814, 7.766], [2.877, 6.382, 7.492], [1.503, 1.23, 9.579], [6.706, 0.15, 6.353], [2.934, 7.616, 5.221], [1.292, 8.655, 6.934], [2.842, 9.854, 12.809], [8.154, 0.487, 7.081], [1.854, 2.555, 5.994], [8.818, 10.498, 11.12], [3.201, 4.918, 9.537], [7.369, 1.763, 12.726], [4.988, 3.578, 10.547], [9.471, 7.399, 7.153], [10.288, 4.597, 12.077], [7.084, 4.106, 5.995], [9.081, 5.008, 11.061], [8.48, 0.542, 12.62], [4.854, 0.974, 10.84], [4.919, 7.272, 12.728], [10.009, 3.853, 5.74], [5.543, 4.683, 8.143], [3.557, 9.376, 10.083], [9.849, 7.461, 11.133], [8.548, 6.542, 10.833], [2.646, 6.286, 14.937], [2.498, 9.469, 11.319], [2.164, 1.002, 8.132], [2.382, 4.954, 15.83], [2.068, 5.464, 8.555], [9.903, 1.021, 13.314], [2.57, 2.325, 10.146], [6.044, 4.0, 13.529], [8.352, 6.4, 7.785], [6.032, 5.204, 6.669], [10.206, 9.215, 8.926], [9.463, 3.193, 23.135], [1.958, 10.054, 22.516], [7.851, 0.317, 20.751], [2.3, 0.799, 14.753], [9.229, 1.797, 17.269], [2.655, 10.424, 19.45], [3.4, 8.454, 22.964], [5.716, 9.046, 20.137], [7.743, 4.302, 21.135], [0.676, 2.644, 17.347], [10.042, 8.537, 24.779], [5.874, 3.466, 21.632], [1.988, 1.459, 24.441], [3.169, 1.417, 22.778], [6.872, 2.152, 17.059], [10.21, 6.966, 15.77], [3.94, 1.086, 15.954], [4.217, 3.236, 22.93], [8.775, 1.274, 22.93], [1.13, 6.763, 20.634], [10.32, 0.13, 18.927], [6.899, 4.61, 23.675], [6.06, 10.382, 21.747], [10.038, 3.298, 19.133], [9.854, 6.887, 22.893], [7.301, 7.6, 24.706], [6.025, 6.474, 23.754], [1.683, 8.543, 17.199], [9.968, 10.028, 22.639], [1.593, 3.409, 22.641], [2.069, 8.505, 24.594], [6.869, 1.975, 22.489], [4.657, 3.561, 19.81], [0.714, 6.78, 24.354], [1.812, 6.669, 22.656], [10.145, 1.668, 21.148], [8.867, 1.429, 19.483], [2.413, 4.931, 20.925], [1.981, 4.884, 24.664], [9.2, 0.819, 15.385], [7.409, 0.302, 16.327], [7.27, 2.494, 18.934], [3.63, 1.736, 19.277], [10.34, 9.817, 15.814], [8.808, 5.097, 22.895], [2.231, 1.741, 20.978], [0.928, 3.371, 20.724], [0.924, 4.559, 16.554], [8.806, 5.075, 19.524], [3.112, 5.03, 22.955], [0.6, 3.242, 24.335], [0.488, 8.581, 20.389], [8.471, 8.397, 23.301], [9.984, 1.277, 24.622], [5.906, 7.143, 20.73], [10.255, 5.057, 21.143], [4.799, 1.312, 20.972], [7.468, 10.19, 23.298], [3.346, 4.978, 19.07], [10.004, 5.068, 24.676], [10.043, 6.58, 19.091], [5.485, 8.245, 22.517], [5.093, 5.522, 21.889], [3.18, 7.927, 21.035], [4.03, 6.62, 24.016], [4.396, 10.378, 23.202], [8.261, 8.302, 17.31], [7.517, 6.876, 22.152], [0.956, 10.439, 20.658], [7.239, 6.343, 19.35], [4.996, 1.356, 17.72], [0.776, 10.127, 24.228], [4.144, 5.047, 13.175], [8.037, 10.012, 13.793], [7.869, 2.767, 15.134], [7.348, 6.311, 15.431], [5.518, 1.765, 14.868], [10.178, 8.422, 17.625], [1.458, 2.068, 13.475], [2.146, 6.583, 18.944], [2.061, 3.277, 18.972], [6.196, 5.849, 17.309], [2.411, 1.613, 17.243], [2.63, 3.748, 14.718], [4.774, 6.374, 19.182], [3.634, 8.517, 18.632], [6.674, 8.844, 15.382], [9.764, 4.816, 13.576], [3.484, 4.926, 17.033], [9.224, 5.236, 15.566], [5.386, 7.635, 16.945], [4.132, 9.671, 15.847], [0.226, 2.351, 15.34], [5.944, 8.912, 10.717], [8.433, 4.85, 17.49], [2.149, 8.703, 14.861]]}, "structure_after_r2SCAN": {"cell_angstrom": [10.5, 10.5, 30.0], "elements": "O O Si Si Si O O O Si O O Si O O Si O Si O Si Si O O O O O Si O Si O O O O Si O Si Si O O Si O O O O Si O O O O O O Si O O Si O O O O O O Si O Si O Si Si O O O Si Si O O O O O O O Hf O O Hf O Hf O Hf Hf O Hf O Hf Hf O O Hf O O O Hf O O O O O O Hf O O Hf O O Hf O O Hf O Hf O Hf O Hf Hf Hf O Hf O Hf O O O Hf O O O O O O O O O Hf O O Hf La O O O O Pa Pa O O Pa O O O La La O O Pa O O O O O La", "tags": "111000111001100110111010000111100000001000100111101011110011111010111000221111211121221112211211222122211221112111112111122122111212121122111112111111111111111111111111", "positions_angstrom": [[7.426, 6.767, 11.776], [10.399, 1.377, 9.387], [0.972, 6.836, 10.992], [5.177, 0.056, 6.96], [10.236, 8.836, 7.345], [8.065, 0.122, 8.659], [3.831, 2.564, 12.508], [1.352, -0.184, 10.514], [7.153, 2.541, 14.125], [1.141, 4.42, 7.739], [4.697, 5.555, 5.779], [4.177, 2.159, 10.993], [6.47, 3.704, 17.115], [2.021, 5.082, 5.374], [1.091, 3.98, 6.173], [1.985, 7.93, 11.562], [5.907, 7.274, 11.406], [6.965, 6.523, 6.922], [9.429, 0.029, 9.593], [4.813, 4.775, 9.572], [1.156, 6.464, 9.427], [5.476, 10.496, 8.522], [8.179, 6.678, 9.36], [4.266, 1.364, 6.56], [8.49, 2.088, 6.93], [3.159, 6.142, 5.905], [2.283, 10.496, 5.589], [5.127, 9.95, 10.018], [1.281, 5.491, 11.84], [0.726, 2.996, 12.139], [5.285, 6.062, 10.43], [9.384, 10.019, 6.55], [2.674, 8.983, 6.103], [4.204, 9.258, 6.68], [2.622, 1.268, 6.573], [8.585, 3.684, 6.586], [8.774, 4.814, 7.766], [2.877, 6.382, 7.492], [1.514, 1.13, 9.589], [6.706, 0.15, 6.353], [2.934, 7.616, 5.221], [1.292, 8.655, 6.934], [2.728, 10.129, 12.663], [8.154, 0.487, 7.081], [1.854, 2.555, 5.994], [8.951, 10.436, 11.139], [3.192, 4.774, 9.465], [7.82, 1.678, 12.875], [5.065, 3.406, 10.407], [9.471, 7.399, 7.153], [10.543, 4.445, 12.136], [7.084, 4.106, 5.995], [9.313, 4.856, 11.101], [8.845, 0.406, 12.695], [5.086, 0.819, 10.905], [5.042, 7.202, 12.749], [10.009, 3.853, 5.74], [5.543, 4.683, 8.143], [3.637, 9.324, 10.125], [9.951, 7.335, 11.23], [8.694, 6.366, 10.865], [3.056, 6.028, 15.056], [2.479, 9.438, 11.258], [2.164, 1.002, 8.132], [2.831, 4.65, 15.911], [2.068, 5.464, 8.555], [10.319, 0.786, 13.345], [2.682, 2.012, 10.32], [6.505, 3.914, 13.614], [8.352, 6.4, 7.785], [6.032, 5.204, 6.669], [10.206, 9.215, 8.926], [10.186, 2.817, 23.184], [2.68, 9.678, 22.565], [8.584, -0.229, 20.719], [2.923, 0.618, 14.844], [9.735, 1.457, 17.345], [3.396, 10.04, 19.568], [4.123, 8.078, 23.014], [6.369, 8.654, 20.175], [8.44, 3.958, 21.183], [1.274, 2.168, 17.468], [10.764, 8.162, 24.829], [6.57, 3.075, 21.642], [2.711, 1.083, 24.49], [3.892, 1.042, 22.827], [7.47, 1.968, 17.23], [10.786, 6.601, 16.037], [4.563, 0.807, 16.026], [4.94, 2.86, 22.98], [9.497, 0.899, 22.98], [1.833, 6.396, 20.684], [11.153, -0.017, 18.904], [7.621, 4.234, 23.725], [6.777, 9.991, 21.774], [10.691, 2.933, 19.203], [10.577, 6.512, 22.943], [8.023, 7.225, 24.755], [6.748, 6.098, 23.804], [2.291, 8.275, 17.195], [10.691, 9.653, 22.689], [2.315, 3.034, 22.691], [2.792, 8.13, 24.644], [7.628, 1.566, 22.406], [5.271, 3.182, 19.92], [1.437, 6.404, 24.404], [2.534, 6.294, 22.705], [10.788, 1.297, 21.214], [9.51, 1.047, 19.561], [3.09, 4.575, 20.942], [2.703, 4.509, 24.713], [9.702, 0.512, 15.435], [7.88, 0.114, 16.325], [7.888, 2.132, 19.134], [4.3, 1.358, 19.36], [10.841, 9.501, 15.835], [9.53, 4.722, 22.945], [2.895, 1.372, 21.044], [1.615, 3.005, 20.79], [1.429, 4.156, 16.677], [9.512, 4.7, 19.604], [3.834, 4.654, 23.005], [1.323, 2.866, 24.385], [1.25, 8.25, 20.255], [9.193, 8.021, 23.35], [10.706, 0.901, 24.672], [6.577, 6.766, 20.812], [10.957, 4.693, 21.203], [5.488, 0.931, 21.044], [8.19, 9.815, 23.348], [4.002, 4.574, 19.062], [10.727, 4.692, 24.725], [10.714, 6.23, 19.173], [6.207, 7.87, 22.567], [5.802, 5.146, 21.946], [3.898, 7.519, 21.089], [4.752, 6.245, 24.065], [5.118, 10.002, 23.252], [8.859, 8.065, 17.462], [8.228, 6.513, 22.204], [1.659, 10.092, 20.722], [7.963, 6.031, 19.454], [5.634, 1.041, 17.792], [1.498, 9.751, 24.278], [4.529, 4.856, 13.28], [8.435, 9.813, 13.816], [8.382, 2.689, 15.253], [8.032, 6.0, 15.627], [6.016, 1.706, 14.972], [10.8, 8.106, 17.76], [1.922, 1.772, 13.538], [2.822, 6.2, 18.97], [2.706, 2.888, 19.019], [6.948, 5.656, 17.5], [3.033, 1.199, 17.341], [2.969, 3.532, 14.69], [5.475, 5.964, 19.209], [4.265, 8.122, 18.701], [7.218, 8.591, 15.498], [10.007, 4.787, 13.612], [3.984, 4.527, 17.03], [9.832, 4.847, 15.681], [5.919, 7.327, 16.961], [4.782, 9.407, 15.731], [0.76, 1.98, 15.43], [6.038, 8.725, 10.616], [8.999, 4.438, 17.592], [2.662, 8.515, 14.95]]}, "run_times": ["melt and quench of 2 cells with the learned potential PET-MAD, 64 runs (168 atoms): 1,933 to 6,230 s each on 4 vCPUs (AMD EPYC, Intel Xeon).", "r²SCAN relaxation, 128 runs (168 atoms): 371 to 2,107 s each on 16 vCPUs (AMD EPYC, Intel Xeon).", "HSE06 single point, 4 runs (168 atoms): 621 to 896 s each on 16 vCPUs (AMD EPYC, Intel Xeon)."]}